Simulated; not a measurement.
{"formula": "CaGeSe2", "space_group": "P4/mmm", "property": "band gap", "method": {"name": "HSE06, without phonons or spin–orbit coupling, but for the values that name the coupling", "program": "dft", "known_error": "In our tests on 27 semiconductors to which it gave under 1 eV, HSE06 missed the measured gap by 0.2 eV on average."}, "notes": ["In our tests on 16 gaps under 4 eV, HSE06 with the coupling was 0.2 eV narrower than measured on average, and it can be 1 eV narrower in an ionic crystal."], "caution": "The crystal's structure or ground state is in some doubt; see the notes after the results.", "values": {"band_gap_eV": 0.79, "gap_type": "direct", "valence_top_at": "R", "conduction_bottom_at": "R", "least_direct_gap_eV": 0.79, "band_gap_with_spin_orbit_eV": 0.74}, "structure": {"cell": {"a": 4.097, "c": 5.806}, "sites": [["Ca", "1a", 0, 0, 0], ["Ge", "1d", 0.5, 0.5, 0.5], ["Se", "1b", 0, 0, 0.5], ["Se", "1c", 0.5, 0.5, 0]], "relaxed_in": "r²SCAN", "starting_structure": "a calculated one from the Open Quantum Materials Database"}, "ground_state": {"method": "r²SCAN", "program": "dft", "energy_above_hull_meV_per_atom": 81, "band_gap_eV": 0.58, "magnetic_order": "none"}, "notes_on_the_results": {"notes": ["The gap with spin–orbit coupling is HSE06's, less the 0.05 eV that the coupling takes from the gap in r²SCAN on this structure.", "The remaining notes are on the crystal's structure and ground state.", "Another structure of this formula, one from Alexandria in space group Pm, lies 42 meV per atom below the crystal."]}, "run_times": {"this_property": ["HSE06 single point with band energies (4 atoms, 245 k-points, bands at 5 k-points): 12 s on 16 vCPUs (AMD EPYC).", "r²SCAN+SOC single point with band energies (4 atoms, 96 k-points, with a search for the band edges over many further k-points): 6 s on 16 vCPUs (AMD EPYC).", "Together these used 4.8 vCPU-minutes.", "Of these, the runs added for a study of the band edges with spin–orbit coupling (methods run: r²SCAN+SOC) used 96 vCPU-seconds.", "A calculation may also rest on runs that weren't added for it."]}}